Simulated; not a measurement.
{"formula": "Ti3VNi2", "space_group": "Pmma", "property": "magnetic moments under pressure", "method": {"name": "r²SCAN, from cells of slightly less and more volume with the shape and atoms relaxed, at 0 K", "program": "dft", "known_error": "In our tests of r²SCAN on three strongly magnetic metals, the net moment's fall with pressure was within 12% of the measured one in two of them, but three times too small in YFe₂, and in 29 crystals whose d ln m/d ln V was 1 or more, another meta-GGA found no magnetic order in half, and typically differed by a factor of two in the rest."}, "notes": ["The remaining notes are on the crystal's structure and ground state.", "r²SCAN can give a metal moments that are too large, or that the real one lacks, and can choose the wrong order."], "caution": "The crystal's structure or ground state is in some doubt; see the notes after the results.", "values": {"log_moment_slope_with_log_volume": 2.26, "hydrostatic_bulk_modulus_GPa": 147}, "structure": {"cell": {"a": 4.242, "b": 8.745, "c": 4.549}, "sites": [["Ti", "2e", 0.25, 0, 0.227], ["Ti", "4k", 0.25, 0.3232, 0.237], ["V", "2f", 0.25, 0.5, 0.7334], ["Ni", "4k", 0.25, 0.1548, 0.6895]], "relaxed_in": "r²SCAN", "starting_structure": "a calculated one from the Alexandria database"}, "ground_state": {"method": "r²SCAN", "program": "dft", "energy_above_hull_meV_per_atom": 30, "magnetic_order": "antiferromagnetic"}, "notes_on_the_results": {"notes": ["With 2% less and more volume (steps of 0.02 in ln V), and the shape and atoms relaxed, in the same magnetic order, the pressure changes by +3.06 and −2.80 GPa, which is a bulk modulus of 147 GPa. Each 1% of volume changes a by 0.32%, b by 0.34% and c by 0.34%.", "The integral of the spin density's size, which is 0.42 μB per atom, changes by −4.35% when squeezed and by +4.68% when stretched, so d ln m/d ln V is 2.26.", "The remaining notes are on the crystal's structure and ground state.", "The crystal's relaxation began in space group P4/mmm with 6 atoms in the primitive cell, and didn't keep that symmetry.", "Against the structure on which the magnetic orders were first compared, the lowest one's relaxation strains the crystal by up to 4.8% and shifts atoms by up to 0.26 Å."]}, "run_times": {"this_property": ["r²SCAN relaxation in a fixed cell, 8 runs (24 atoms, 256 k-points, spin-polarised): from 71 s (3 steps) to 3.6 min (4 steps) on 16 vCPUs, summing to 17 min."]}}